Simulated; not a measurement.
{"material": "amorphous Ge₀.₅Ta₀.₅O₁.₉₃N₀.₂₁ on GaN", "family": "amorphous insulators on GaN and silicon carbide", "design": {"channel": "GaN", "host": "Ta", "guest": "Ge", "share": 0.5, "nitrogen": 0.1}, "what": "one periodic stack of amorphous Ge₀.₅Ta₀.₅O₁.₉₃N₀.₂₁ and GaN(0001), with two interfaces", "formula": "Ga120Ta18Ge18H18N128O78", "method": "Quenched from the melt with the learned potential PET-MAD, and partly relaxed in r²SCAN with the channel's inner planes held. The barriers use this stack's line-up, HSE06 edges for the channel, and dielectric-dependent PBE0 edges for the vibrating glass. The channel is two mirrored halves, whose backs are capped with hydrogen and face each other across a gap.", "check_against_measurements": {"summary": "Barriers for holes were compared with 18 photoemission values from three groups, mostly of simple oxides on GaN. A change of insulator within one group's values was 0.63 eV off, against 1.03 eV for predicting no change, but among the metal oxides alone it was hardly better than predicting no change. Barriers for electrons failed the same check (1.6 eV off, no better than no change), and oxynitrides, the interface's own dipole and the other properties are unchecked.", "properties": {"barrier for holes": {"bar": "missed, with an error in a change of 0.63 eV, where 0.5 was allowed and predicting no change gives 1.03", "least_change_taken_as_resolved": "0.65 eV"}}, "failed": {"barrier for electrons": "an error in a change of 1.63 eV, against a bar of 0.50 and 1.60 for predicting no change"}}, "known_limit": "Against 12 measured cases on GaN and SiC, ten of this method's conduction edges were within about 0.8 eV, as often high as low. MgO's was about 3 eV too low, and that of an oxide of Al and Ti 1.5 eV too high. So a change in the barrier for electrons between insulators was no better than predicting none.", "caveats": ["By our own rule, a cell is partly crystallised if its cations' strongest Bragg peak is over half a perfect crystal's. Glassy ones have 0.15 to 0.4 of it, and some lie between.", "The hybrid's gaps of these glasses can miss those of real films by about 2 eV either way. Silica's is 9.9 eV against a measured 8.9 (Afanas'ev and Stesmans, 2000), and MgO's barriers on GaN are 2.3 eV for holes and 0.1 for electrons, against a measured 1.2 and 2.8 (Supardan and colleagues, 2019)."], "against_photoemission": "This very pair wasn't compared. In the check's Ta₂O₅ on GaN, the insulator's conduction edge over the channel's valence edge is 0.78 eV above one group's measured value, and the barrier for holes is 0.44 eV above one group's measured value. Nitrogen moves the valence edge, and this design may miss by another amount.", "quench_ps": 13.8, "partly_crystallised": false, "strongest_bragg_peak_of_the_cations": 0.19, "barriers_ev": {"electrons": 1.494, "holes": 0.718}, "r2scan_gap_at_one_k_point_ev": 2.322, "largest_force_left_ev_angstrom": 0.034, "structure_from_learned_potential": {"lattice_angstrom": [[9.567, 5.524, 0.0], [-9.567, 5.524, 0.0], [0.0, 0.0, 46.469]], "sites_fractional": [["Ga", 0.0093, 0.5094, 0.6067], ["Ga", 0.1732, 0.8391, 0.6015], ["Ga", 0.0076, 0.0056, 0.6025], ["Ga", 0.1691, 0.3365, 0.6071], ["Ga", 0.34, 0.6698, 0.6014], ["Ga", 0.3404, 0.172, 0.6039], ["Ga", 0.4951, 0.4946, 0.6045], ["Ga", 0.6748, 0.8383, 0.6026], ["Ga", 0.5089, 0.0047, 0.6005], ["Ga", 0.6681, 0.3384, 0.6057], ["Ga", 0.8413, 0.6759, 0.6034], ["Ga", 0.8382, 0.1738, 0.6017], ["N", 0.1719, 0.6716, 0.5893], ["N", 0.3395, 0.0059, 0.5891], ["N", 0.1743, 0.1741, 0.5911], ["N", 0.3326, 0.4976, 0.5894], ["N", 0.5084, 0.836, 0.5886], ["N", 0.5043, 0.3346, 0.5891], ["N", 0.6674, 0.6655, 0.5917], ["N", 0.8398, 0.006, 0.5889], ["N", 0.6731, 0.1762, 0.5892], ["N", 0.8395, 0.5057, 0.5923], ["N", 0.0066, 0.8395, 0.5884], ["N", 0.0055, 0.3419, 0.5907], ["Ga", 0.1665, 0.6664, 0.5477], ["Ga", 0.3338, 0.0012, 0.5474], ["Ga", 0.1684, 0.1688, 0.5485], ["Ga", 0.3326, 0.4982, 0.548], ["Ga", 0.5009, 0.833, 0.5471], ["Ga", 0.5007, 0.3332, 0.5479], ["Ga", 0.666, 0.6656, 0.5485], ["Ga", 0.8342, 0.0009, 0.5473], ["Ga", 0.6679, 0.169, 0.5475], ["Ga", 0.8345, 0.5001, 0.5491], ["Ga", 0.0008, 0.8342, 0.5471], ["Ga", 0.0019, 0.3356, 0.5486], ["N", 0.0, 0.5, 0.5341], ["N", 0.1667, 0.8333, 0.5341], ["N", 0.0, 0.0, 0.5341], ["N", 0.1667, 0.3333, 0.5341], ["N", 0.3333, 0.6667, 0.5341], ["N", 0.3333, 0.1667, 0.5341], ["N", 0.5, 0.5, 0.5341], ["N", 0.6667, 0.8333, 0.5341], ["N", 0.5, 0.0, 0.5341], ["N", 0.6667, 0.3333, 0.5341], ["N", 0.8333, 0.6667, 0.5341], ["N", 0.8333, 0.1667, 0.5341], ["Ga", 0.0, 0.5, 0.492], ["Ga", 0.1667, 0.8333, 0.492], ["Ga", 0.0, 0.0, 0.492], ["Ga", 0.1667, 0.3333, 0.492], ["Ga", 0.3333, 0.6667, 0.492], ["Ga", 0.3333, 0.1667, 0.492], ["Ga", 0.5, 0.5, 0.492], ["Ga", 0.6667, 0.8333, 0.492], ["Ga", 0.5, 0.0, 0.492], ["Ga", 0.6667, 0.3333, 0.492], ["Ga", 0.8333, 0.6667, 0.492], ["Ga", 0.8333, 0.1667, 0.492], ["N", 0.1667, 0.6667, 0.4782], ["N", 0.3333, 1.0, 0.4782], ["N", 0.1667, 0.1667, 0.4782], ["N", 0.3333, 0.5, 0.4782], ["N", 0.5, 0.8333, 0.4782], ["N", 0.5, 0.3333, 0.4782], ["N", 0.6667, 0.6667, 0.4782], ["N", 0.8333, 1.0, 0.4782], ["N", 0.6667, 0.1667, 0.4782], ["N", 0.8333, 0.5, 0.4782], ["N", 0.0, 0.8333, 0.4782], ["N", 1.0, 0.3333, 0.4782], ["Ga", 0.1667, 0.6667, 0.4361], ["Ga", 0.3333, 1.0, 0.4361], ["Ga", 0.1667, 0.1667, 0.4361], ["Ga", 0.3333, 0.5, 0.4361], ["Ga", 0.5, 0.8333, 0.4361], ["Ga", 0.5, 0.3333, 0.4361], ["Ga", 0.6667, 0.6667, 0.4361], ["Ga", 0.8333, 1.0, 0.4361], ["Ga", 0.6667, 0.1667, 0.4361], ["Ga", 0.8333, 0.5, 0.4361], ["Ga", 0.0, 0.8333, 0.4361], ["Ga", 1.0, 0.3333, 0.4361], ["N", 0.0, 0.5, 0.4223], ["N", 0.1667, 0.8333, 0.4223], ["N", 0.0, 0.0, 0.4223], ["N", 0.1667, 0.3333, 0.4223], ["N", 0.3333, 0.6667, 0.4223], ["N", 0.3333, 0.1667, 0.4223], ["N", 0.5, 0.5, 0.4223], ["N", 0.6667, 0.8333, 0.4223], ["N", 0.5, 0.0, 0.4223], ["N", 0.6667, 0.3333, 0.4223], ["N", 0.8333, 0.6667, 0.4223], ["N", 0.8333, 0.1667, 0.4223], ["Ga", 0.0, 0.5, 0.3802], ["Ga", 0.1667, 0.8333, 0.3802], ["Ga", 0.0, 0.0, 0.3802], ["Ga", 0.1667, 0.3333, 0.3802], ["Ga", 0.3333, 0.6667, 0.3802], ["Ga", 0.3333, 0.1667, 0.3802], ["Ga", 0.5, 0.5, 0.3802], ["Ga", 0.6667, 0.8333, 0.3802], ["Ga", 0.5, 0.0, 0.3802], ["Ga", 0.6667, 0.3333, 0.3802], ["Ga", 0.8333, 0.6667, 0.3802], ["Ga", 0.8333, 0.1667, 0.3802], ["N", 0.1667, 0.6667, 0.3665], ["N", 0.3333, 1.0, 0.3665], ["N", 0.1667, 0.1667, 0.3665], ["N", 0.3333, 0.5, 0.3665], ["N", 0.5, 0.8333, 0.3665], ["N", 0.5, 0.3333, 0.3665], ["N", 0.6667, 0.6667, 0.3665], ["N", 0.8333, 1.0, 0.3665], ["N", 0.6667, 0.1667, 0.3665], ["N", 0.8333, 0.5, 0.3665], ["N", 0.0, 0.8333, 0.3665], ["N", 1.0, 0.3333, 0.3665], ["H", 0.3333, 1.0, 0.3445], ["H", 0.1667, 0.1667, 0.3445], ["H", 0.3333, 0.5, 0.3445], ["H", 0.5, 0.8333, 0.3445], ["H", 0.6667, 0.6667, 0.3445], ["H", 0.6667, 0.1667, 0.3445], ["H", 0.8333, 0.5, 0.3445], ["H", 0.0, 0.8333, 0.3445], ["H", 1.0, 0.3333, 0.3445], ["Ga", 0.9985, 0.4998, 0.0072], ["Ga", 0.161, 0.8285, 0.0022], ["Ga", 0.9974, 0.9996, 0.0007], ["Ga", 0.1677, 0.3329, 0.9988], ["Ga", 0.3299, 0.6648, 0.0011], ["Ga", 0.3311, 0.1615, 0.9987], ["Ga", 0.505, 0.5021, 0.9997], ["Ga", 0.6581, 0.8315, 0.0019], ["Ga", 0.4974, 0.9969, 0.9993], ["Ga", 0.6641, 0.3349, 0.9989], ["Ga", 0.834, 0.6753, 0.9986], ["Ga", 0.828, 0.1655, 0.9999], ["N", 0.1652, 0.6642, 0.016], ["N", 0.3304, 0.9955, 0.0135], ["N", 0.1684, 0.1669, 0.0136], ["N", 0.3346, 0.4987, 0.0126], ["N", 0.4938, 0.8317, 0.0153], ["N", 0.496, 0.3305, 0.013], ["N", 0.6671, 0.6685, 0.0148], ["N", 0.8276, 0.9984, 0.0141], ["N", 0.6625, 0.1675, 0.0129], ["N", 0.8322, 0.5046, 0.0129], ["N", 0.9979, 0.8353, 0.0148], ["N", 0.9992, 0.3324, 0.0143], ["Ga", 0.1681, 0.6676, 0.0574], ["Ga", 0.3337, 1.0, 0.0556], ["Ga", 0.1675, 0.1666, 0.0554], ["Ga", 0.3337, 0.4995, 0.0552], ["Ga", 0.4995, 0.8336, 0.0564], ["Ga", 0.499, 0.3327, 0.0552], ["Ga", 0.6669, 0.667, 0.056], ["Ga", 0.8326, 0.9995, 0.0558], ["Ga", 0.6661, 0.1666, 0.0552], ["Ga", 0.8313, 0.501, 0.056], ["Ga", 0.999, 0.8336, 0.0562], ["Ga", 0.0002, 0.3315, 0.0565], ["N", 0.0, 0.5, 0.0697], ["N", 0.1667, 0.8333, 0.0697], ["N", 0.0, 0.0, 0.0697], ["N", 0.1667, 0.3333, 0.0697], ["N", 0.3333, 0.6667, 0.0697], ["N", 0.3333, 0.1667, 0.0697], ["N", 0.5, 0.5, 0.0697], ["N", 0.6667, 0.8333, 0.0697], ["N", 0.5, 0.0, 0.0697], ["N", 0.6667, 0.3333, 0.0697], ["N", 0.8333, 0.6667, 0.0697], ["N", 0.8333, 0.1667, 0.0697], ["Ga", 0.0, 0.5, 0.1118], ["Ga", 0.1667, 0.8333, 0.1118], ["Ga", 0.0, 0.0, 0.1118], ["Ga", 0.1667, 0.3333, 0.1118], ["Ga", 0.3333, 0.6667, 0.1118], ["Ga", 0.3333, 0.1667, 0.1118], ["Ga", 0.5, 0.5, 0.1118], ["Ga", 0.6667, 0.8333, 0.1118], ["Ga", 0.5, 0.0, 0.1118], ["Ga", 0.6667, 0.3333, 0.1118], ["Ga", 0.8333, 0.6667, 0.1118], ["Ga", 0.8333, 0.1667, 0.1118], ["N", 0.1667, 0.6667, 0.1256], ["N", 0.3333, 1.0, 0.1256], ["N", 0.1667, 0.1667, 0.1256], ["N", 0.3333, 0.5, 0.1256], ["N", 0.5, 0.8333, 0.1256], ["N", 0.5, 0.3333, 0.1256], ["N", 0.6667, 0.6667, 0.1256], ["N", 0.8333, 1.0, 0.1256], ["N", 0.6667, 0.1667, 0.1256], ["N", 0.8333, 0.5, 0.1256], ["N", 0.0, 0.8333, 0.1256], ["N", 1.0, 0.3333, 0.1256], ["Ga", 0.1667, 0.6667, 0.1677], ["Ga", 0.3333, 1.0, 0.1677], ["Ga", 0.1667, 0.1667, 0.1677], ["Ga", 0.3333, 0.5, 0.1677], ["Ga", 0.5, 0.8333, 0.1677], ["Ga", 0.5, 0.3333, 0.1677], ["Ga", 0.6667, 0.6667, 0.1677], ["Ga", 0.8333, 1.0, 0.1677], ["Ga", 0.6667, 0.1667, 0.1677], ["Ga", 0.8333, 0.5, 0.1677], ["Ga", 0.0, 0.8333, 0.1677], ["Ga", 1.0, 0.3333, 0.1677], ["N", 0.0, 0.5, 0.1814], ["N", 0.1667, 0.8333, 0.1814], ["N", 0.0, 0.0, 0.1814], ["N", 0.1667, 0.3333, 0.1814], ["N", 0.3333, 0.6667, 0.1814], ["N", 0.3333, 0.1667, 0.1814], ["N", 0.5, 0.5, 0.1814], ["N", 0.6667, 0.8333, 0.1814], ["N", 0.5, 0.0, 0.1814], ["N", 0.6667, 0.3333, 0.1814], ["N", 0.8333, 0.6667, 0.1814], ["N", 0.8333, 0.1667, 0.1814], ["Ga", 0.0, 0.5, 0.2236], ["Ga", 0.1667, 0.8333, 0.2236], ["Ga", 0.0, 0.0, 0.2236], ["Ga", 0.1667, 0.3333, 0.2236], ["Ga", 0.3333, 0.6667, 0.2236], ["Ga", 0.3333, 0.1667, 0.2236], ["Ga", 0.5, 0.5, 0.2236], ["Ga", 0.6667, 0.8333, 0.2236], ["Ga", 0.5, 0.0, 0.2236], ["Ga", 0.6667, 0.3333, 0.2236], ["Ga", 0.8333, 0.6667, 0.2236], ["Ga", 0.8333, 0.1667, 0.2236], ["N", 0.1667, 0.6667, 0.2373], ["N", 0.3333, 1.0, 0.2373], ["N", 0.1667, 0.1667, 0.2373], ["N", 0.3333, 0.5, 0.2373], ["N", 0.5, 0.8333, 0.2373], ["N", 0.5, 0.3333, 0.2373], ["N", 0.6667, 0.6667, 0.2373], ["N", 0.8333, 1.0, 0.2373], ["N", 0.6667, 0.1667, 0.2373], ["N", 0.8333, 0.5, 0.2373], ["N", 0.0, 0.8333, 0.2373], ["N", 1.0, 0.3333, 0.2373], ["H", 0.3333, 1.0, 0.2593], ["H", 0.1667, 0.1667, 0.2593], ["H", 0.3333, 0.5, 0.2593], ["H", 0.5, 0.8333, 0.2593], ["H", 0.6667, 0.6667, 0.2593], ["H", 0.6667, 0.1667, 0.2593], ["H", 0.8333, 0.5, 0.2593], ["H", 0.0, 0.8333, 0.2593], ["H", 1.0, 0.3333, 0.2593], ["Ta", 0.2556, 0.9468, 0.7231], ["N", 0.2765, 0.5798, 0.6947], ["O", 0.5267, 0.886, 0.8984], ["O", 0.7705, 0.0668, 0.7427], ["Ta", 0.6529, 0.9991, 0.6658], ["O", 0.1171, 0.7841, 0.697], ["O", 0.0342, 0.5466, 0.7374], ["O", 0.8267, 0.7038, 0.9593], ["O", 0.1281, 0.5083, 0.8164], ["O", 0.5789, 0.7076, 0.8646], ["O", 0.3103, 0.4483, 0.864], ["Ge", 0.739, 0.6339, 0.7018], ["N", 0.9177, 0.262, 0.829], ["N", 0.2316, 0.8127, 0.8037], ["Ta", 0.377, 0.9041, 0.8766], ["O", 0.9734, 0.1312, 0.9123], ["Ge", 0.8071, 0.2057, 0.7206], ["N", 0.1331, 0.3441, 0.648], ["Ge", 0.3577, 0.9876, 0.6557], ["O", 0.5588, 0.5252, 0.9612], ["O", 0.6482, 0.3551, 0.6447], ["O", 0.5497, 0.8391, 0.6869], ["O", 0.2576, 0.9756, 0.8599], ["Ge", 0.2637, 0.9751, 0.8224], ["O", 0.1014, 0.8647, 0.7494], ["Ge", 0.3682, 0.162, 0.9248], ["O", 0.7764, 0.3306, 0.7354], ["O", 0.4917, 0.3436, 0.6985], ["O", 0.9328, 0.6529, 0.7842], ["O", 0.5995, 0.7856, 0.9631], ["Ta", 0.1665, 0.4683, 0.7304], ["O", 0.6835, 0.1364, 0.6926], ["Ge", 0.4963, 0.1186, 0.7769], ["O", 0.2688, 0.1114, 0.7147], ["O", 0.7435, 0.8588, 0.9182], ["Ta", 0.708, 0.9514, 0.7775], ["O", 0.2231, 0.1315, 0.9058], ["O", 0.3493, 0.6495, 0.6398], ["O", 0.049, 0.3045, 0.7561], ["Ta", 0.1218, 0.3293, 0.8464], ["O", 0.7554, 0.5829, 0.7365], ["O", 0.9707, 0.3037, 0.6998], ["O", 0.8365, 0.4009, 0.7889], ["Ge", 0.6851, 0.7112, 0.9434], ["O", 0.4668, 0.1234, 0.8981], ["O", 0.7135, 0.9587, 0.8194], ["Ta", 0.0387, 0.0349, 0.8913], ["O", 0.0965, 0.1606, 0.859], ["O", 0.3883, 0.9845, 0.7522], ["O", 0.1913, 0.8607, 0.6418], ["Ta", 0.3907, 0.3075, 0.7365], ["O", 0.0249, 0.6047, 0.9056], ["Ge", 0.6369, 0.4472, 0.9361], ["O", 0.3037, 0.6682, 0.9622], ["O", 0.8774, 0.9125, 0.868], ["Ta", 0.1006, 0.7702, 0.927], ["O", 0.8685, 0.0466, 0.6814], ["Ta", 0.8657, 0.5089, 0.7538], ["O", 0.5051, 0.9837, 0.8471], ["Ge", 0.2008, 0.5306, 0.6588], ["O", 0.0287, 0.8709, 0.9092], ["O", 0.8317, 0.5581, 0.685], ["O", 0.1459, 0.3129, 0.9598], ["O", 0.0951, 0.7568, 0.9663], ["Ta", 0.435, 0.8019, 0.9376], ["O", 0.3783, 0.9631, 0.6912], ["Ta", 0.09, 0.1902, 0.7786], ["O", 0.8944, 0.7423, 0.6417], ["O", 0.5177, 0.2593, 0.7563], ["O", 0.0164, 0.0236, 0.642], ["O", 0.4298, 0.4204, 0.6405], ["Ge", 0.27, 0.6858, 0.8199], ["O", 0.9212, 0.0283, 0.7812], ["Ge", 0.9731, 0.2202, 0.6659], ["O", 0.2885, 0.5852, 0.7563], ["O", 0.4997, 0.959, 0.9608], ["O", 0.4542, 0.4608, 0.7639], ["O", 0.684, 0.7643, 0.7799], ["O", 0.824, 0.171, 0.6419], ["O", 0.5345, 0.6723, 0.7305], ["O", 0.0674, 0.4157, 0.8758], ["Ge", 0.9904, 0.1627, 0.9499], ["O", 0.5921, 0.61, 0.6815], ["Ge", 0.4958, 0.3336, 0.661], ["O", 0.6783, 0.3538, 0.96], ["Ge", 0.4702, 0.6614, 0.6965], ["N", 0.0519, 0.5594, 0.648], ["O", 0.5221, 0.8468, 0.7665], ["O", 0.7515, 0.0733, 0.8718], ["Ge", 0.0789, 0.5771, 0.872], ["N", 0.5122, 0.9965, 0.6405], ["Ta", 0.4747, 0.5433, 0.8854], ["O", 0.993, 0.0138, 0.9619], ["O", 0.7144, 0.8711, 0.6426], ["Ge", 0.8721, 0.8995, 0.6615], ["Ge", 0.9384, 0.4319, 0.8192], ["O", 0.4059, 0.66, 0.8087], ["O", 0.7278, 0.4045, 0.9058], ["Ta", 0.7179, 0.1204, 0.8343], ["Ta", 0.7042, 0.8873, 0.8811], ["O", 0.4344, 0.6298, 0.9156], ["O", 0.3422, 0.117, 0.9602], ["N", 0.2912, 0.8455, 0.9177], ["N", 0.2566, 0.7134, 0.8598], ["O", 0.9442, 0.5458, 0.8469], ["O", 0.6741, 0.2675, 0.8473], ["O", 0.5452, 0.4286, 0.8647], ["O", 0.1074, 0.9572, 0.8069], ["O", 0.6389, 0.1054, 0.7913], ["O", 0.3652, 0.1522, 0.6458], ["O", 0.1874, 0.3036, 0.8102], ["Ta", 0.4894, 0.6507, 0.7714], ["Ta", 0.5968, 0.3058, 0.8787], ["O", 0.2637, 0.3662, 0.7224], ["O", 0.4077, 0.1235, 0.8083], ["O", 0.2352, 0.1797, 0.7623], ["O", 0.866, 0.813, 0.6937], ["Ta", 0.0025, 0.6848, 0.667], ["Ge", 0.0814, 0.8122, 0.785], ["O", 0.4712, 0.3434, 0.9173], ["O", 0.8456, 0.172, 0.9611], ["O", 0.6601, 0.5957, 0.9132]]}, "structure_after_r2scan": {"lattice_angstrom": [[9.567, 5.524, 0.0], [-9.567, 5.524, 0.0], [0.0, 0.0, 46.469]], "sites_fractional": [["Ga", 0.0064, 0.5062, 0.6066], ["Ga", 0.1704, 0.8365, 0.6014], ["Ga", 0.0051, 0.0034, 0.6029], ["Ga", 0.1662, 0.3333, 0.6072], ["Ga", 0.3376, 0.6671, 0.6019], ["Ga", 0.3381, 0.1689, 0.6039], ["Ga", 0.4921, 0.4914, 0.6046], ["Ga", 0.6719, 0.8353, 0.6026], ["Ga", 0.5068, 0.0022, 0.6006], ["Ga", 0.6655, 0.3357, 0.6058], ["Ga", 0.8383, 0.6737, 0.6034], ["Ga", 0.8354, 0.171, 0.6021], ["N", 0.1699, 0.6694, 0.5894], ["N", 0.3373, 0.0032, 0.5891], ["N", 0.1721, 0.1713, 0.5913], ["N", 0.3302, 0.4952, 0.5895], ["N", 0.5058, 0.8331, 0.5888], ["N", 0.5017, 0.332, 0.5891], ["N", 0.6648, 0.6628, 0.5916], ["N", 0.8375, 0.0034, 0.5891], ["N", 0.6709, 0.1738, 0.5893], ["N", 0.8371, 0.5037, 0.5923], ["N", 0.0041, 0.8376, 0.5886], ["N", 0.0028, 0.339, 0.5907], ["Ga", 0.1665, 0.6662, 0.5478], ["Ga", 0.3336, 0.0009, 0.5474], ["Ga", 0.168, 0.1685, 0.5486], ["Ga", 0.3323, 0.4981, 0.5482], ["Ga", 0.5006, 0.8327, 0.5472], ["Ga", 0.5004, 0.333, 0.5479], ["Ga", 0.6657, 0.6653, 0.5485], ["Ga", 0.834, 0.0007, 0.5475], ["Ga", 0.6677, 0.1688, 0.5477], ["Ga", 0.8341, 0.4999, 0.5491], ["Ga", 0.0005, 0.8341, 0.5472], ["Ga", 0.0014, 0.3351, 0.5486], ["N", 0.0, 0.5, 0.5341], ["N", 0.1667, 0.8333, 0.5341], ["N", 0.0, 0.0, 0.5341], ["N", 0.1667, 0.3333, 0.5341], ["N", 0.3333, 0.6667, 0.5341], ["N", 0.3333, 0.1667, 0.5341], ["N", 0.5, 0.5, 0.5341], ["N", 0.6667, 0.8333, 0.5341], ["N", 0.5, 0.0, 0.5341], ["N", 0.6667, 0.3333, 0.5341], ["N", 0.8333, 0.6667, 0.5341], ["N", 0.8333, 0.1667, 0.5341], ["Ga", 0.0, 0.5, 0.492], ["Ga", 0.1667, 0.8333, 0.492], ["Ga", 0.0, 0.0, 0.492], ["Ga", 0.1667, 0.3333, 0.492], ["Ga", 0.3333, 0.6667, 0.492], ["Ga", 0.3333, 0.1667, 0.492], ["Ga", 0.5, 0.5, 0.492], ["Ga", 0.6667, 0.8333, 0.492], ["Ga", 0.5, 0.0, 0.492], ["Ga", 0.6667, 0.3333, 0.492], ["Ga", 0.8333, 0.6667, 0.492], ["Ga", 0.8333, 0.1667, 0.492], ["N", 0.1667, 0.6667, 0.4782], ["N", 0.3333, 1.0, 0.4782], ["N", 0.1667, 0.1667, 0.4782], ["N", 0.3333, 0.5, 0.4782], ["N", 0.5, 0.8333, 0.4782], ["N", 0.5, 0.3333, 0.4782], ["N", 0.6667, 0.6667, 0.4782], ["N", 0.8333, 1.0, 0.4782], ["N", 0.6667, 0.1667, 0.4782], ["N", 0.8333, 0.5, 0.4782], ["N", 0.0, 0.8333, 0.4782], ["N", 1.0, 0.3333, 0.4782], ["Ga", 0.1667, 0.6667, 0.4361], ["Ga", 0.3333, 1.0, 0.4361], ["Ga", 0.1667, 0.1667, 0.4361], ["Ga", 0.3333, 0.5, 0.4361], ["Ga", 0.5, 0.8333, 0.4361], ["Ga", 0.5, 0.3333, 0.4361], ["Ga", 0.6667, 0.6667, 0.4361], ["Ga", 0.8333, 1.0, 0.4361], ["Ga", 0.6667, 0.1667, 0.4361], ["Ga", 0.8333, 0.5, 0.4361], ["Ga", 0.0, 0.8333, 0.4361], ["Ga", 1.0, 0.3333, 0.4361], ["N", 0.0, 0.5, 0.4223], ["N", 0.1667, 0.8333, 0.4223], ["N", 0.0, 0.0, 0.4223], ["N", 0.1667, 0.3333, 0.4223], ["N", 0.3333, 0.6667, 0.4223], ["N", 0.3333, 0.1667, 0.4223], ["N", 0.5, 0.5, 0.4223], ["N", 0.6667, 0.8333, 0.4223], ["N", 0.5, 0.0, 0.4223], ["N", 0.6667, 0.3333, 0.4223], ["N", 0.8333, 0.6667, 0.4223], ["N", 0.8333, 0.1667, 0.4223], ["Ga", 0.0, 0.5, 0.3802], ["Ga", 0.1667, 0.8333, 0.3802], ["Ga", 0.0, 0.0, 0.3802], ["Ga", 0.1667, 0.3333, 0.3802], ["Ga", 0.3333, 0.6667, 0.3802], ["Ga", 0.3333, 0.1667, 0.3802], ["Ga", 0.5, 0.5, 0.3802], ["Ga", 0.6667, 0.8333, 0.3802], ["Ga", 0.5, 0.0, 0.3802], ["Ga", 0.6667, 0.3333, 0.3802], ["Ga", 0.8333, 0.6667, 0.3802], ["Ga", 0.8333, 0.1667, 0.3802], ["N", 0.1667, 0.6667, 0.3665], ["N", 0.3333, 1.0, 0.3665], ["N", 0.1667, 0.1667, 0.3665], ["N", 0.3333, 0.5, 0.3665], ["N", 0.5, 0.8333, 0.3665], ["N", 0.5, 0.3333, 0.3665], ["N", 0.6667, 0.6667, 0.3665], ["N", 0.8333, 1.0, 0.3665], ["N", 0.6667, 0.1667, 0.3665], ["N", 0.8333, 0.5, 0.3665], ["N", 0.0, 0.8333, 0.3665], ["N", 1.0, 0.3333, 0.3665], ["H", 0.3333, 1.0, 0.3445], ["H", 0.1667, 0.1667, 0.3445], ["H", 0.3333, 0.5, 0.3445], ["H", 0.5, 0.8333, 0.3445], ["H", 0.6667, 0.6667, 0.3445], ["H", 0.6667, 0.1667, 0.3445], ["H", 0.8333, 0.5, 0.3445], ["H", 0.0, 0.8333, 0.3445], ["H", 1.0, 0.3333, 0.3445], ["Ga", 0.9989, 0.501, 0.006], ["Ga", 0.1589, 0.8255, 0.0019], ["Ga", 0.9968, 0.9985, 0.0006], ["Ga", 0.1662, 0.3313, 0.9983], ["Ga", 0.3295, 0.6633, 0.0012], ["Ga", 0.3299, 0.1594, 0.999], ["Ga", 0.5042, 0.5, 0.9997], ["Ga", 0.6575, 0.8293, 0.0015], ["Ga", 0.4961, 0.9946, 0.999], ["Ga", 0.6638, 0.3338, 0.9988], ["Ga", 0.8337, 0.6743, 0.9983], ["Ga", 0.8278, 0.1643, 0.9996], ["N", 0.1657, 0.6635, 0.0162], ["N", 0.3291, 0.9928, 0.0134], ["N", 0.1677, 0.166, 0.0135], ["N", 0.3338, 0.4968, 0.0125], ["N", 0.4939, 0.8304, 0.0152], ["N", 0.4956, 0.3287, 0.0131], ["N", 0.6664, 0.6668, 0.0147], ["N", 0.8268, 0.9969, 0.014], ["N", 0.6617, 0.1657, 0.0126], ["N", 0.8317, 0.5037, 0.0128], ["N", 0.9973, 0.8344, 0.0147], ["N", 0.9985, 0.3326, 0.0138], ["Ga", 0.1678, 0.6673, 0.0574], ["Ga", 0.3333, 0.9994, 0.0555], ["Ga", 0.1674, 0.1666, 0.0554], ["Ga", 0.3335, 0.4991, 0.0551], ["Ga", 0.4996, 0.8335, 0.0563], ["Ga", 0.4988, 0.3325, 0.0553], ["Ga", 0.6669, 0.6669, 0.0559], ["Ga", 0.8323, 0.9992, 0.0557], ["Ga", 0.6658, 0.1663, 0.0551], ["Ga", 0.8316, 0.501, 0.0558], ["Ga", 0.9989, 0.8335, 0.0561], ["Ga", 0.0002, 0.3319, 0.0561], ["N", 0.0, 0.5, 0.0697], ["N", 0.1667, 0.8333, 0.0697], ["N", 0.0, 0.0, 0.0697], ["N", 0.1667, 0.3333, 0.0697], ["N", 0.3333, 0.6667, 0.0697], ["N", 0.3333, 0.1667, 0.0697], ["N", 0.5, 0.5, 0.0697], ["N", 0.6667, 0.8333, 0.0697], ["N", 0.5, 0.0, 0.0697], ["N", 0.6667, 0.3333, 0.0697], ["N", 0.8333, 0.6667, 0.0697], ["N", 0.8333, 0.1667, 0.0697], ["Ga", 0.0, 0.5, 0.1118], ["Ga", 0.1667, 0.8333, 0.1118], ["Ga", 0.0, 0.0, 0.1118], ["Ga", 0.1667, 0.3333, 0.1118], ["Ga", 0.3333, 0.6667, 0.1118], ["Ga", 0.3333, 0.1667, 0.1118], ["Ga", 0.5, 0.5, 0.1118], ["Ga", 0.6667, 0.8333, 0.1118], ["Ga", 0.5, 0.0, 0.1118], ["Ga", 0.6667, 0.3333, 0.1118], ["Ga", 0.8333, 0.6667, 0.1118], ["Ga", 0.8333, 0.1667, 0.1118], ["N", 0.1667, 0.6667, 0.1256], ["N", 0.3333, 1.0, 0.1256], ["N", 0.1667, 0.1667, 0.1256], ["N", 0.3333, 0.5, 0.1256], ["N", 0.5, 0.8333, 0.1256], ["N", 0.5, 0.3333, 0.1256], ["N", 0.6667, 0.6667, 0.1256], ["N", 0.8333, 1.0, 0.1256], ["N", 0.6667, 0.1667, 0.1256], ["N", 0.8333, 0.5, 0.1256], ["N", 0.0, 0.8333, 0.1256], ["N", 1.0, 0.3333, 0.1256], ["Ga", 0.1667, 0.6667, 0.1677], ["Ga", 0.3333, 1.0, 0.1677], ["Ga", 0.1667, 0.1667, 0.1677], ["Ga", 0.3333, 0.5, 0.1677], ["Ga", 0.5, 0.8333, 0.1677], ["Ga", 0.5, 0.3333, 0.1677], ["Ga", 0.6667, 0.6667, 0.1677], ["Ga", 0.8333, 1.0, 0.1677], ["Ga", 0.6667, 0.1667, 0.1677], ["Ga", 0.8333, 0.5, 0.1677], ["Ga", 0.0, 0.8333, 0.1677], ["Ga", 1.0, 0.3333, 0.1677], ["N", 0.0, 0.5, 0.1814], ["N", 0.1667, 0.8333, 0.1814], ["N", 0.0, 0.0, 0.1814], ["N", 0.1667, 0.3333, 0.1814], ["N", 0.3333, 0.6667, 0.1814], ["N", 0.3333, 0.1667, 0.1814], ["N", 0.5, 0.5, 0.1814], ["N", 0.6667, 0.8333, 0.1814], ["N", 0.5, 0.0, 0.1814], ["N", 0.6667, 0.3333, 0.1814], ["N", 0.8333, 0.6667, 0.1814], ["N", 0.8333, 0.1667, 0.1814], ["Ga", 0.0, 0.5, 0.2236], ["Ga", 0.1667, 0.8333, 0.2236], ["Ga", 0.0, 0.0, 0.2236], ["Ga", 0.1667, 0.3333, 0.2236], ["Ga", 0.3333, 0.6667, 0.2236], ["Ga", 0.3333, 0.1667, 0.2236], ["Ga", 0.5, 0.5, 0.2236], ["Ga", 0.6667, 0.8333, 0.2236], ["Ga", 0.5, 0.0, 0.2236], ["Ga", 0.6667, 0.3333, 0.2236], ["Ga", 0.8333, 0.6667, 0.2236], ["Ga", 0.8333, 0.1667, 0.2236], ["N", 0.1667, 0.6667, 0.2373], ["N", 0.3333, 1.0, 0.2373], ["N", 0.1667, 0.1667, 0.2373], ["N", 0.3333, 0.5, 0.2373], ["N", 0.5, 0.8333, 0.2373], ["N", 0.5, 0.3333, 0.2373], ["N", 0.6667, 0.6667, 0.2373], ["N", 0.8333, 1.0, 0.2373], ["N", 0.6667, 0.1667, 0.2373], ["N", 0.8333, 0.5, 0.2373], ["N", 0.0, 0.8333, 0.2373], ["N", 1.0, 0.3333, 0.2373], ["H", 0.3333, 1.0, 0.2593], ["H", 0.1667, 0.1667, 0.2593], ["H", 0.3333, 0.5, 0.2593], ["H", 0.5, 0.8333, 0.2593], ["H", 0.6667, 0.6667, 0.2593], ["H", 0.6667, 0.1667, 0.2593], ["H", 0.8333, 0.5, 0.2593], ["H", 0.0, 0.8333, 0.2593], ["H", 1.0, 0.3333, 0.2593], ["Ta", 0.2503, 0.937, 0.7233], ["N", 0.2691, 0.5674, 0.6952], ["O", 0.5121, 0.8716, 0.8983], ["O", 0.7605, 0.0493, 0.743], ["Ta", 0.6451, 0.9891, 0.6662], ["O", 0.1128, 0.7722, 0.6969], ["O", 0.0234, 0.5309, 0.7381], ["O", 0.8251, 0.7065, 0.9593], ["O", 0.1131, 0.4963, 0.8168], ["O", 0.569, 0.6962, 0.8643], ["O", 0.2992, 0.4409, 0.864], ["Ge", 0.7366, 0.6259, 0.7019], ["N", 0.9058, 0.2503, 0.8296], ["N", 0.2227, 0.8022, 0.8039], ["Ta", 0.3619, 0.8906, 0.8767], ["O", 0.965, 0.1205, 0.9118], ["Ge", 0.8014, 0.1914, 0.7214], ["N", 0.1267, 0.3361, 0.6481], ["Ge", 0.352, 0.9814, 0.6558], ["O", 0.5565, 0.5186, 0.9612], ["O", 0.6419, 0.346, 0.6448], ["O", 0.5394, 0.8283, 0.6869], ["O", 0.2443, 0.964, 0.8599], ["Ge", 0.2539, 0.9644, 0.8223], ["O", 0.0927, 0.8508, 0.7488], ["Ge", 0.3579, 0.1503, 0.9252], ["O", 0.7674, 0.3141, 0.7362], ["O", 0.4846, 0.3342, 0.6984], ["O", 0.9266, 0.6394, 0.7846], ["O", 0.5935, 0.7777, 0.9631], ["Ta", 0.1559, 0.4551, 0.7306], ["O", 0.676, 0.123, 0.6936], ["Ge", 0.4893, 0.1106, 0.7773], ["O", 0.2636, 0.1012, 0.7149], ["O", 0.7337, 0.85, 0.918], ["Ta", 0.6993, 0.9369, 0.7785], ["O", 0.2104, 0.1205, 0.9075], ["O", 0.3426, 0.6442, 0.6403], ["O", 0.037, 0.288, 0.7556], ["Ta", 0.1108, 0.3174, 0.8464], ["O", 0.7479, 0.5713, 0.7366], ["O", 0.9635, 0.2909, 0.7], ["O", 0.8205, 0.3871, 0.7898], ["Ge", 0.6786, 0.7027, 0.943], ["O", 0.4535, 0.1108, 0.8983], ["O", 0.7021, 0.9465, 0.8204], ["Ta", 0.0298, 0.0228, 0.8908], ["O", 0.0911, 0.15, 0.8588], ["O", 0.3827, 0.9762, 0.7525], ["O", 0.1838, 0.856, 0.6419], ["Ta", 0.3823, 0.2973, 0.7365], ["O", 0.0135, 0.5899, 0.9068], ["Ge", 0.6281, 0.4363, 0.9355], ["O", 0.298, 0.66, 0.9624], ["O", 0.8662, 0.9011, 0.8681], ["Ta", 0.0874, 0.7562, 0.9276], ["O", 0.8596, 0.0359, 0.6816], ["Ta", 0.8544, 0.4936, 0.7543], ["O", 0.492, 0.9719, 0.8477], ["Ge", 0.1943, 0.5224, 0.6592], ["O", 0.0203, 0.8579, 0.9084], ["O", 0.8281, 0.5518, 0.6844], ["O", 0.143, 0.3091, 0.9593], ["O", 0.0832, 0.7394, 0.9672], ["Ta", 0.4289, 0.7935, 0.9377], ["O", 0.3731, 0.956, 0.6912], ["Ta", 0.0815, 0.1777, 0.7788], ["O", 0.8876, 0.7376, 0.6419], ["O", 0.5116, 0.252, 0.757], ["O", 0.0092, 0.0195, 0.6424], ["O", 0.4278, 0.4174, 0.6407], ["Ge", 0.2567, 0.6723, 0.8202], ["O", 0.9122, 0.0182, 0.7827], ["Ge", 0.9668, 0.2094, 0.6657], ["O", 0.2763, 0.5686, 0.7569], ["O", 0.4944, 0.9517, 0.9605], ["O", 0.4453, 0.4511, 0.7638], ["O", 0.6753, 0.7515, 0.7803], ["O", 0.8175, 0.1627, 0.6421], ["O", 0.5241, 0.6682, 0.7315], ["O", 0.056, 0.4021, 0.8763], ["Ge", 0.9884, 0.158, 0.9491], ["O", 0.5879, 0.6035, 0.6827], ["Ge", 0.4903, 0.3267, 0.661], ["O", 0.6781, 0.3518, 0.96], ["Ge", 0.4633, 0.6517, 0.6971], ["N", 0.0466, 0.5523, 0.6479], ["O", 0.5105, 0.8345, 0.7689], ["O", 0.7383, 0.0623, 0.8722], ["Ge", 0.0649, 0.5625, 0.8727], ["N", 0.5064, 0.9901, 0.6406], ["Ta", 0.4638, 0.5329, 0.8852], ["O", 0.9946, 0.0118, 0.9617], ["O", 0.7077, 0.8631, 0.6427], ["Ge", 0.8653, 0.8908, 0.6617], ["Ge", 0.9243, 0.4201, 0.8199], ["O", 0.3913, 0.6428, 0.8094], ["O", 0.7148, 0.3893, 0.9053], ["Ta", 0.7062, 0.1097, 0.8344], ["Ta", 0.6931, 0.8769, 0.8809], ["O", 0.428, 0.62, 0.9161], ["O", 0.3407, 0.1113, 0.9609], ["N", 0.2788, 0.8332, 0.9183], ["N", 0.2421, 0.7, 0.8602], ["O", 0.929, 0.5317, 0.848], ["O", 0.6628, 0.2568, 0.8469], ["O", 0.5289, 0.4137, 0.8652], ["O", 0.099, 0.9469, 0.8061], ["O", 0.6304, 0.0955, 0.7919], ["O", 0.3592, 0.1462, 0.6458], ["O", 0.1762, 0.2947, 0.81], ["Ta", 0.4786, 0.639, 0.7722], ["Ta", 0.5829, 0.2914, 0.8783], ["O", 0.254, 0.3528, 0.7227], ["O", 0.3994, 0.1129, 0.8087], ["O", 0.2282, 0.1687, 0.7626], ["O", 0.8617, 0.806, 0.6942], ["Ta", 0.9998, 0.6801, 0.6666], ["Ge", 0.0736, 0.8003, 0.7845], ["O", 0.4601, 0.3321, 0.9181], ["O", 0.8428, 0.1653, 0.9608], ["O", 0.6535, 0.5861, 0.9131]]}, "definitions": "The barrier for holes is the channel's valence edge less the insulator's, and that for electrons is the insulator's conduction edge less the channel's. By our own rule, the glass's valence edge passes over one filled level for every 20 anions, which in oxides usually puts it 0.2 to 0.7 eV under the highest, and with nitrogen can put it further. Its conduction edge passes over up to as many empty levels that are spread over fewer than ten atoms.", "run_times": ["r²SCAN and HSE06 on the channel's crystal (4 atoms): 11 s on 16 vCPUs (Intel Xeon).", "melt, quench and vibrations of the glass with PET-MAD, 6 runs (107 atoms): 2,530 to 3,588 s each on 4 vCPUs (AMD EPYC).", "r²SCAN relaxation of the glass in the DFT code, 6 runs (107 atoms): 284 to 947 s each on 16 vCPUs (AMD EPYC, Intel Xeon).", "levels of the glass in the DFT code, once with HSE06 and twice with dielectric-dependent PBE0, 6 runs (107 atoms): 314 to 461 s each on 16 vCPUs (AMD EPYC, Intel Xeon).", "melt and quench of the insulator on the channel with PET-MAD, 10 runs (290 atoms): 833 to 2,041 s each on 16 vCPUs (AMD EPYC, Intel Xeon).", "r²SCAN relaxation of the stack in the DFT code, 10 runs (380 atoms): 496 to 804 s each on 16 vCPUs (AMD EPYC, Intel Xeon)."]}